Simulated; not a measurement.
{"formula": "Pb2ZrTiO6", "space_group": "R3m", "property": "a dopant's or impurity's charge states, levels and formation energy", "of": {"defect": "Na on Ti's site"}, "series": ["Guests on Ti's site in Pb2ZrTiO6 (R3m)", "Na on Ti's site in different crystals"], "results": {"r²SCAN": {"method": {"name": "r²SCAN supercell at one k-point, searched from several starting structures in PBEsol, corrected for its size, and set against HSE06's band edges", "program": "VASP 6.6.1 for the supercells and the alignment of the band edges, and our DFT code for the host's permittivities, gap in HSE06 and competing phases, with our own scripts for the search, the relaxations and the size correction", "known_error": "As it's run here, against 16 measured levels of s and p elements on a site (12 in Si or Ge), this method was 0.09 eV off on average, or 7% of the gap (34% at worst), where guessing mid-gap is 31% off. That passed our mark. It gave no value for 2 more. The tests of the method as it's run here weren't blind: the calculation, and our rules for which values count, were refined after results on those cases had been seen, though nothing was fitted to them. Formation energies were checked only for 8 interstitial 3d metals in Si, and were 0.43 eV (16%) from measured ones on average, and mostly too low.", "formation_energies": "They are VASP's, and aren't shifted to our DFT code's, since no repeat in that code gave one. Only one of the host's elements is set by our DFT code's formation energy of the host. VASP's PAW files here are lighter, and on 247 binary compounds such files' formation energies differed from our DFT code's by 2% on average, but by up to 0.6 eV an ion in oxides."}, "values": {"stable_charges": null, "transition_levels": null, "formation_energy_with_fermi_level_at_valence_band_top_eV": null, "formation_energy_with_fermi_level_in_mid_gap_eV": null}}, "HSE06": {"method": {"name": "HSE06 supercell at one k-point, with the atoms relaxed from where r²SCAN left them after a search in PBEsol, and also from where the other hybrid did, and corrected for its size", "program": "Our DFT code, after the semilocal runs in VASP 6.6.1, with our own scripts for the search, the relaxations and the size correction", "known_error": "As it's run here, against 18 measured levels of s and p elements on a site (13 in Si or Ge), this method was 0.08 eV off on average, or 9% of the gap (36% at worst), and mostly too high, where guessing mid-gap is 32% off. That passed our mark. The tests of the method as it's run here weren't blind: the calculation, and our rules for which values count, were refined after results on those cases had been seen, though nothing was fitted to them."}, "values": {"stable_charges": null, "transition_levels": null}}, "DD-RSH-CAM": {"method": {"name": "DD-RSH-CAM supercell at one k-point, with the atoms relaxed from where r²SCAN left them after a search in PBEsol, and also from where the other hybrid did, and corrected for its size", "program": "Our DFT code, after the semilocal runs in VASP 6.6.1, with our own scripts for the search, the relaxations and the size correction", "known_error": "As it's run here, against 16 measured levels of s and p elements on a site (13 in Si or Ge), this method was 0.10 eV off on average, or 10% of the gap (42% at worst), and mostly too high, where guessing mid-gap is 31% off. That passed our mark. It gave no value for 2 more. The tests of the method as it's run here weren't blind: the calculation, and our rules for which values count, were refined after results on those cases had been seen, though nothing was fitted to them."}, "values": {"stable_charges": null, "transition_levels": null}}}, "agreement": "No functional gave this defect settled charges or levels, so there are none to compare.", "explaining_quantities": {"about": "These are for the first supercell, and the charges that came out stable, except those whose energy is only an estimate. Each functional relaxes from the last one's structure, and stops once it's predicted to gain under 8 meV more (16 in r²SCAN, after its first step), so distances may be a few hundredths of an Å off its own minimum, or still the last one's. One k-point can split bonds that should be equal, by as much as 6% for a soft centre in a narrow gap, and so a splitting of that size doesn't show a real distortion. A guest's move off its site may be false too. Orbitals are Kohn–Sham ones at the supercell's one k-point, which misses the band edges, and count from that functional's own valence-band top with no correction for the cell's charge, so they aren't transition levels. The nearest atoms needn't all be bonded.", "host_band_edges_on_r²SCAN's_structure_with_the_mean_potentials_aligned": {"r²SCAN": {"valence_band_top_eV": 0.0, "conduction_band_bottom_eV": 2.99}, "HSE06": {"valence_band_top_eV": -0.43, "conduction_band_bottom_eV": 3.45}}, "r²SCAN": {"moments_and_shares": "within VASP's atomic spheres", "nearest_atoms_of_the_replaced_atom_Å": {"O": [1.9, 1.9, 1.9, 2.07, 2.07, 2.07]}, "by_charge": {"+1": {"is_settled": false, "nearest_atoms_Å": {"O": [2.15, 2.18, 2.19, 2.22, 2.22, 2.24]}, "guest_off_its_site_Å": 0.12, "largest_move_of_a_host_atom_Å": 1.85, "the_cell's_moment_μB": 0, "highest_filled_orbital": {"eV": 0.0, "percent_on_the_guest": 0}, "lowest_empty_orbital": {"eV": 1.56, "percent_on_the_guest": 0}}, "-3": {"is_settled": false, "nearest_atoms_Å": {"O": [2.15, 2.16, 2.2, 2.2, 2.26, 2.28]}, "guest_off_its_site_Å": 0.07, "largest_move_of_a_host_atom_Å": 0.46, "the_cell's_moment_μB": 0, "highest_filled_orbital": {"eV": -0.11, "percent_on_the_guest": 0}, "lowest_empty_orbital": {"eV": 3.18, "percent_on_the_guest": 0}}}}, "HSE06": {"moments_and_shares": "Hirshfeld's and Voronoi's, in our DFT code", "nearest_atoms_of_the_replaced_atom_Å": {"O": [1.88, 1.88, 1.89, 2.09, 2.09, 2.09]}, "by_charge": {"+2": {"is_settled": false, "nearest_atoms_Å": {"O": [2.14, 2.16, 2.18, 2.2, 2.21, 2.26]}, "guest_off_its_site_Å": 0.21, "largest_move_of_a_host_atom_Å": 1.89, "the_cell's_moment_μB": 1, "moment_on_the_guest_μB": 0.0, "highest_filled_orbital": {"eV": -0.04, "percent_on_the_guest": 0}, "lowest_empty_orbital": {"eV": 1.72, "percent_on_the_guest": 1}}, "+1": {"is_settled": false, "nearest_atoms_Å": {"O": [2.16, 2.2, 2.2, 2.23, 2.24, 2.25]}, "guest_off_its_site_Å": 0.14, "largest_move_of_a_host_atom_Å": 1.89, "the_cell's_moment_μB": 0, "highest_filled_orbital": {"eV": -0.05, "percent_on_the_guest": 0}, "lowest_empty_orbital": {"eV": 2.5, "percent_on_the_guest": 0}}, "-3": {"is_settled": false, "nearest_atoms_Å": {"O": [2.15, 2.16, 2.2, 2.2, 2.28, 2.31]}, "guest_off_its_site_Å": 0.07, "largest_move_of_a_host_atom_Å": 0.43, "the_cell's_moment_μB": 0, "highest_filled_orbital": {"eV": -0.18, "percent_on_the_guest": 0}, "lowest_empty_orbital": {"eV": 4.16, "percent_on_the_guest": 0}}}}, "DD-RSH-CAM": {"moments_and_shares": "Hirshfeld's and Voronoi's, in our DFT code", "nearest_atoms_of_the_replaced_atom_Å": {"O": [1.88, 1.88, 1.88, 2.09, 2.09, 2.09]}, "by_charge": {"+2": {"is_settled": false, "nearest_atoms_Å": {"O": [2.14, 2.17, 2.18, 2.19, 2.2, 2.29]}, "guest_off_its_site_Å": 0.18, "largest_move_of_a_host_atom_Å": 1.92, "the_cell's_moment_μB": 1, "moment_on_the_guest_μB": 0.0, "highest_filled_orbital": {"eV": -0.05, "percent_on_the_guest": 0}, "lowest_empty_orbital": {"eV": 2.62, "percent_on_the_guest": 1}}, "-3": {"is_settled": false, "nearest_atoms_Å": {"O": [2.15, 2.16, 2.2, 2.2, 2.31, 2.34]}, "guest_off_its_site_Å": 0.08, "largest_move_of_a_host_atom_Å": 0.46, "the_cell's_moment_μB": 0, "highest_filled_orbital": {"eV": -0.2, "percent_on_the_guest": 0}, "lowest_empty_orbital": {"eV": 4.83, "percent_on_the_guest": 0}}}}}, "structure": {"host": {"relaxed_in": "r²SCAN", "relaxed_by": "our DFT code", "cell": {"a": 5.734, "c": 14.243}, "sites": [["Pb", "3a", 0, 0, 0], ["Pb", "3a", 0, 0, 0.4975], ["Zr", "3a", 0, 0, 0.7297], ["Ti", "3a", 0, 0, 0.2297], ["O", "9b", 0.1667, 0.8333, 0.2936], ["O", "9b", 0.1768, 0.8232, 0.7988]], "starting_structure": "a calculated one from the Materials Project"}, "defect_in_r²SCAN": {"supercell_vectors_Å": [[5.734, -6.621, -4.748], [-2.867, 8.276, -4.748], [5.734, 6.621, 4.748]], "the_16_nearest_atoms_from_the_guest_by_charge_Å": {"+1, not settled": [["O", 1.38, -0.82, 1.42], ["O", -1.65, 0.44, -1.36], ["O", 1.23, 0.97, -1.53], ["O", 0.08, -0.8, 2.07], ["O", -0.45, 1.95, 0.95], ["O", -0.23, -1.89, -1.17], ["Pb", -0.08, -0.1, -3.14], ["Pb", -0.05, 3.04, -1.01], ["Pb", -2.61, -1.81, -1.21], ["Pb", -2.74, 1.66, 1.41], ["Pb", 3.02, 1.37, 1.43], ["Pb", 3.13, -1.73, -1.01], ["Pb", 0.06, -3.42, 1.57], ["Pb", -0.08, 0.17, 4.02], ["O", -2.26, -0.03, 3.34], ["Zr", -2.94, 1.56, -2.3]], "-3, not settled": [["O", 1.39, -1.29, 1.01], ["O", -0.17, 1.89, 1.03], ["O", -1.82, -0.71, 1.01], ["O", 1.5, 0.54, -1.51], ["O", -1.48, 0.85, -1.48], ["O", -0.34, -1.69, -1.49], ["Pb", -2.64, -1.41, -1.0], ["Pb", -0.06, 0.01, -3.18], ["Pb", 2.69, -1.56, -0.92], ["Pb", -2.55, 1.55, 1.35], ["Pb", -0.05, 3.23, -0.88], ["Pb", -0.04, -3.15, 1.4], ["Pb", 2.9, 1.66, 1.45], ["Pb", -0.15, -0.02, 3.78], ["Zr", 2.79, -1.68, 2.4], ["Zr", 2.83, 1.68, -2.42]]}}}, "notes": {"on all the methods": ["Charges from +3 to −3 were calculated, in a supercell of 60 atoms whose images lie 10.0 Å apart. There, at one mean-value k-point, away from Γ, VASP relaxed 38 defect structures with PBEsol, and then, with r²SCAN, the best at each charge that the defect held. A relaxation stops, often at its first step in the second functional, once it is predicted to gain under 4 meV more in the first or 8 meV in the second (16 after its first step), and that gain is counted. One that runs out of steps may have up to 50 meV left. The size correction (after Kumagai and Oba) uses a static permittivity of 30 to 177 by axis.", "At a charge of +3, +1, −1 and −3 at least one starting structure didn't settle, or moved atoms too far out for this cell, and is left out.", "Only the nearest neighbours are listed, so longer bonds may be left out.", "Every value leaves out spin–orbit coupling, which in r²SCAN narrows the host's gap by 0.03 eV (1%).", "The host was relaxed with its symmetry kept. On a coarser k-mesh that both codes took, VASP's gap with the supercell's PAW files differs from our DFT code's in HSE06 by −0.056 eV (−1.4%), and in DD-RSH-CAM by +0.013 eV (+0.3%). The conduction-band bottom is set by our DFT code's gap, so depths below it from VASP's cells would change by as much against VASP's own.", "DD-RSH-CAM's share of exact exchange comes from the electronic permittivity in r²SCAN, and wasn't made self-consistent. Fitted to the screening in the random-phase approximation on r²SCAN's bands, its inverse range is 1.40 Å⁻¹.", "The search can miss a lower structure. In the quickest 59 settled defects of a random sample, twelve further random starting structures at each charge that they held lowered the least energy at some Fermi level by over 0.1 eV in 8, in r²SCAN's first supercell, and by up to 1.3 eV (26% of that gap). This record's search had no such random structures.", "To scale any error here, 0.1 eV is 2.6% of this crystal's gap in HSE06. The tests and other runs of ours that the methods' notes cite mostly used earlier builds of the programs."], "on r²SCAN": ["The band edges are HSE06's, by our DFT code, 3.9 eV apart, with the top placed by VASP. Aligned by the mean electrostatic potential, HSE06's valence-band top lies 0.43 eV below r²SCAN's, and its conduction-band bottom 0.46 eV above r²SCAN's, whose gap is 2.99 eV with the supercell's settings. Unless it is said below, a deep level stays put while those edges move, so its depth changes by that edge's shift.", "The defect's levels aren't settled, since at a charge of +3, +1 and −1 a rearrangement reached the far half of the cell. Started from the same rearrangement, the perfect supercell gains nothing that matters in PBEsol, so the rearrangement is the defect's own, and reaches too far for this cell.", "The study goes on without counting those runs of the defect, so none of the numbers below is settled. That leaves no calculated state at a charge of +3, though one there may be stable. It may lie far lower, so any formation energy below may be far too high, and any charge beyond those that were calculated is a guess. As the Fermi level rises through the gap, the defect's charge goes from +1 to −3. (+1/−3) isn't settled: at a charge of 0, its hole might trap itself in so polar a crystal, and no distortion that would trap it was calculated. The charge of +1 may not be stable at all, since the state at a charge of 0 may lie lower.", "At a charge of −3, it has 6 O at 2.15 to 2.28 Å, where Ti had 6 O at 1.89 to 2.09 Å. At a charge of +1, it has 6 O at 2.15 to 2.24 Å, where Ti had 6 O at 1.89 to 2.09 Å, and one O atom has moved 1.9 Å off its site, and two O have formed a bond of 1.45 Å.", "Formation energy, not settled: 0.36 eV with the Fermi level in mid-gap (3.91 eV at the valence-band top and −5.46 eV at the conduction-band bottom), under the conditions of growth that favour the defect most, with chemical potentials, counted from the elements at 0 K, of −2.36 eV for Na and −8.05 eV for Ti, in equilibrium with O₂ gas at 1000 K and 1 bar, solid PbO from the Materials Project, solid PbTiO₃ from the Materials Project and solid Na₈Ti₅O₁₄ from the Materials Project. Where the energy is below zero, the defect would form until it had moved the Fermi level. These energies put the crystal 31 meV per atom above its competing phases of other formulas, so it is taken as level with them, which narrows the chemical potentials' range or fixes them.", "At a charge of −2 the defect can capture an electron from the conduction-band bottom, which frees 3.36 eV. Its luminescence isn't settled, since its levels aren't, so these numbers are only for information. The atoms then move, by 6.6 amu^½ Å in mass-weighted distance, and give 0.97 eV to phonons, so the emission peaks at 2.39 eV. Of that relaxation, 0.33 eV is the correction for the cell's size, mostly for the ions' polarisation beyond it. The motion and its forces are only those within the cell. By the forces that set off that motion, the phonons' mean energy is 48 meV, and so the Huang–Rhys factor is 20. That makes the band 0.51 eV wide at half its height in the cold, and 0.60 eV at 300 K. The two states' parabolas cross 1.5 eV up, which is the classical barrier to capture without light. Any error in HSE06's gap passes into these energies. This capture is at the level (−2/−3), 0.52 eV above the valence-band top and 3.36 eV below the conduction-band bottom. That isn't among the levels above, since the state at a charge of −2 misses being stable by 0.05 eV where it comes nearest. In that state the hole traps itself. 28% of its orbital is on one Pb, with 49% in all on four O nearby. The Pb's 2 bonds to O, of 2.33 to 2.48 Å, change by between −0.08 and +0.02 Å. Of the atoms that hold it, two O close from 4.68 to 4.07 Å.", "These further numbers aren't settled. A state at a charge of 0 isn't counted, since this method can't put a further, loosely held hole on the same footing as the trapped first one. States at a charge of +3, +1 and −1 aren't counted, since a rearrangement reached the far half of the cell. If they are counted, then by r²SCAN's own states, at +3, +2, +1, 0, −1, −2 and −3, without the trapped one, (0/−1) lies 0.17 eV inside the valence band, (+3/−1) lies 0.80 eV above the valence-band top, (−1/−3) lies 0.84 eV above the valence-band top and the uncounted state at a charge of +1 misses being stable by 0.04 eV.", "The chemical potentials rest on energies at 0 K in r²SCAN, by our DFT code, of the elements, the host and any competing phases, each relaxed within its symmetry and searched for lower magnetic states in small cells. Those phases were picked from lists of known and predicted crystals by earlier calculations and learned potentials' estimates, so one may have been missed. Unmeasured cells that seem to be only the host with a little of the guest weren't counted.", "This Na has no valence electron left to give once the defect's charge is −3, so at +1 the further holes are on the host's atoms."], "on HSE06": ["The defect's levels aren't settled, since at a charge of +3, +1 and −1 a rearrangement reached the far half of the cell. Started from the same rearrangement, the perfect supercell gains nothing that matters in PBEsol, so the rearrangement is the defect's own, and reaches too far for this cell. The study goes on without counting those runs of the defect, so none of the numbers below is settled. That leaves no calculated state at a charge of +3, though one there may be stable. It may lie far lower, so any formation energy below may be far too high, and any charge beyond those that were calculated is a guess.", "Our DFT code then relaxed the perfect cell and twelve of the defect's structures in HSE06, on the same lattice. The perfect cell's atoms moved by up to 0.04 Å, which gained 0.07 eV, and the defect's structures were given the same moves beforehand. The valence-band top and the gap of 3.92 eV are HSE06's by our DFT code for the crystal's own cell, whose atoms were relaxed likewise, but on a k-mesh and with its symmetry kept. That widened the gap by 0.04 eV.", "At each structure's end our DFT code searched for a lower electronic state, with the net spin free. The atoms were held in that search, so it can miss a state that is lower only once they have moved. For the states that count it found none more than 0.03 eV lower.", "At a charge of +2 the defect was also relaxed from the structure and spin that it has in DD-RSH-CAM, which gave no clearly lower state that it holds tightly. At a charge of −2 the defect was also relaxed from the structure and spin that it has in DD-RSH-CAM, which gave no clearly lower state that it holds tightly.", "As the Fermi level rises through the gap, the defect's charge goes from +2 to +1, then −3. (+2/+1) lies 0.56 eV above the valence-band top and 3.36 eV below the conduction-band bottom. (+1/−3) isn't settled: at a charge of 0, its hole might trap itself in so polar a crystal, and no distortion that would trap it was calculated. The charge of +1 may not be stable at all, since the state at a charge of 0 may lie lower.", "Counting from the valence-band top, the study from r²SCAN's energies, in HSE06's gap of 3.88 eV on r²SCAN's structure, has (+1/−3) unsettled at 0.57 eV.", "At a charge of −3, it has 6 O at 2.15 to 2.31 Å, where Ti had 6 O at 1.87 to 2.11 Å. At a charge of +1, it has 6 O at 2.16 to 2.25 Å, where Ti had 6 O at 1.87 to 2.11 Å, and one O atom has moved 1.9 Å off its site, and two O have formed a bond of 1.42 Å. At a charge of +2, with one unpaired electron and 88% of the atoms' spin on two O, it has 6 O at 2.14 to 2.26 Å, where Ti had 6 O at 1.87 to 2.11 Å, and one O atom has moved 1.9 Å off its site, and two O have formed a bond of 1.29 Å.", "The defect's own relaxation in HSE06 gained 0.53 eV at +2, 0.13 eV at +1, 0.10 eV at −1, 0.08 eV at −2 and 0.12 eV at −3.", "At a charge of +2 the defect can capture an electron from the conduction-band bottom, which frees 3.36 eV. Its luminescence isn't settled, since its levels aren't, so these numbers are only for information. The atoms then move, by 4.4 amu^½ Å in mass-weighted distance, and give 1.14 eV to phonons, so the emission peaks at 2.22 eV. Of that relaxation, 0.27 eV is the correction for the cell's size, mostly for the ions' polarisation beyond it. The motion and its forces are only those within the cell. By the forces that set off that motion, the phonons' mean energy is 92 meV, and so the Huang–Rhys factor is 12. That makes the band 0.76 eV wide at half its height in the cold, and 0.78 eV at 300 K. The two states' parabolas cross 1.1 eV up, which is the classical barrier to capture without light. Any error in HSE06's gap passes into these energies.", "These further numbers aren't settled. A state at a charge of 0 isn't counted, since a carrier is held only weakly or loosely, and a distortion that wasn't calculated might trap it. States at a charge of +3, +1 and −1 aren't counted, since a rearrangement reached the far half of the cell before the hybrid's own relaxation. If they are counted, then by HSE06's own states, at +3, +2, +1, 0, −1, −2 and −3, the metastable (0/−1) lies 0.07 eV above the valence-band top, (+3/−1) lies 0.73 eV above the valence-band top, (−1/−3) lies 0.74 eV above the valence-band top, the uncounted state at a charge of +1 misses being stable by 0.06 eV and the uncounted state at a charge of 0 misses being stable by 0.66 eV.", "This Na has no valence electron left to give once the defect's charge is −3, so at +1 the further holes are on the host's atoms."], "on DD-RSH-CAM": ["The defect's levels aren't settled, since at a charge of +3, +1 and −1 a rearrangement reached the far half of the cell. Started from the same rearrangement, the perfect supercell gains nothing that matters in PBEsol, so the rearrangement is the defect's own, and reaches too far for this cell. The study goes on without counting those runs of the defect, so none of the numbers below is settled. That leaves no calculated state at a charge of +3, though one there may be stable. It may lie far lower, so any formation energy below may be far too high, and any charge beyond those that were calculated is a guess.", "Our DFT code then relaxed the perfect cell and eleven of the defect's structures in DD-RSH-CAM, on the same lattice. The perfect cell's atoms moved by up to 0.06 Å, which gained 0.17 eV, and the defect's structures were given the same moves beforehand. The valence-band top and the gap of 4.42 eV are DD-RSH-CAM's by our DFT code for the crystal's own cell, whose atoms were relaxed likewise, but on a k-mesh and with its symmetry kept. That widened the gap by 0.05 eV. DD-RSH-CAM's share of exact exchange falls from 100% at short range to 16% at long range, which is the inverse of the crystal's electronic permittivity, and is half way between at 0.3 Å. Where a band edge is made of d levels whose shell isn't full, DD-RSH-CAM's gap can be far too wide: by 1 to 3 eV in the monoxides from MnO to NiO (Liu et al., 2020, J. Phys.: Condens. Matter 32, 015502). In our tests it is 0.7 eV too wide in TiO₂, whose shell is empty, and in LiCoO₂, whose cobalt has no moment, it is 6.5 eV where HSE06 gives 4.2.", "At each structure's end our DFT code searched for a lower electronic state, with the net spin free. The atoms were held in that search, so it can miss a state that is lower only once they have moved. For the states that count it found none more than 0.03 eV lower.", "At a charge of +2 the defect was also relaxed from the structure and spin that it has in HSE06, which gave no clearly lower state that it holds tightly.", "As the Fermi level rises through the gap, the defect's charge goes from +2 to −3. (+2/−3) lies 0.87 eV above the valence-band top and 3.55 eV below the conduction-band bottom. It takes more than one electron at once (negative U), and there the charge +1 lies 0.15 eV higher, 0 lies 0.16 eV higher, −1 lies 0.21 eV higher and −2 lies 0.48 eV higher.", "Counting from the valence-band top, the study from r²SCAN's energies, in HSE06's gap of 3.9 eV, has (+1/−3) unsettled at 0.57 eV.", "At a charge of −3, it has 6 O at 2.15 to 2.34 Å, where Ti had 6 O at 1.86 to 2.11 Å. At a charge of +2, with one unpaired electron and 91% of the atoms' spin on two O, it has 6 O at 2.14 to 2.29 Å, where Ti had 6 O at 1.86 to 2.11 Å, and one O atom has moved 1.9 Å off its site, and two O have formed a bond of 1.28 Å.", "The defect's own relaxation in DD-RSH-CAM gained 1.01 eV at +2, 0.34 eV at +1, 0.43 eV at 0, 0.25 eV at −1, 0.30 eV at −2 and 0.30 eV at −3.", "At a charge of +2 the defect can capture an electron from the conduction-band bottom, which frees 3.40 eV. Its luminescence isn't settled, since its levels aren't, so these numbers are only for information. The atoms then move, by 7.4 amu^½ Å in mass-weighted distance, and give 1.18 eV to phonons, so the emission peaks at 2.21 eV. Of that relaxation, 0.30 eV is the correction for the cell's size, mostly for the ions' polarisation beyond it. The motion and its forces are only those within the cell. By the forces that set off that motion, the phonons' mean energy is 95 meV, and so the Huang–Rhys factor is 12. That makes the band 0.79 eV wide at half its height in the cold, and 0.81 eV at 300 K. The two states' parabolas cross 1.0 eV up, which is the classical barrier to capture without light. Any error in DD-RSH-CAM's gap passes into these energies. This capture is at the level (+2/+1), 1.02 eV above the valence-band top and 3.40 eV below the conduction-band bottom. That isn't among the levels above, since the state at a charge of +1 misses being stable by 0.15 eV where it comes nearest. In that state, it has 6 O at 2.15 to 2.26 Å, where Ti had 6 O at 1.86 to 2.11 Å, and one O atom has moved 1.9 Å off its site, and two O have formed a bond of 1.40 Å.", "These further numbers aren't settled. States at a charge of +3, +1 and −1 aren't counted, since a rearrangement reached the far half of the cell before the hybrid's own relaxation. If they are counted, then by DD-RSH-CAM's own states, at +3, +2, +1, 0, −1, −2 and −3, (+3/−3) lies 0.93 eV above the valence-band top, the uncounted state at a charge of +1 misses being stable by 0.13 eV and the uncounted state at a charge of −1 misses being stable by 0.10 eV."]}, "run_times": ["HSE06 single point, with a search for lower states, in our DFT code, 2 runs (60 atoms): 136 to 533 s each on 8 vCPUs (AMD EPYC, Intel Xeon).", "HSE06 relaxation, with a search for lower states, in our DFT code, 14 runs (60 atoms): 265 to 2,912 s each on 8 vCPUs (AMD EPYC, Intel Xeon).", "HSE06 band edges of the host in our DFT code (10 atoms): 26 s on 16 vCPUs (AMD EPYC).", "HSE06 relaxation of the host's own cell in our DFT code (10 atoms): 149 s on 8 vCPUs (Intel Xeon).", "HSE06 band edges of the host in our DFT code (10 atoms): 80 s on 8 vCPUs (Intel Xeon).", "DD-RSH-CAM single point, with a search for lower states, in our DFT code, 2 runs (60 atoms): 156 to 486 s each on 8 vCPUs (AMD EPYC).", "DD-RSH-CAM relaxation, with a search for lower states, in our DFT code, 13 runs (60 atoms): 638 to 10,496 s each on 8 vCPUs (AMD EPYC, Intel Xeon).", "DD-RSH-CAM band edges of the host in our DFT code (10 atoms): 46 s on 16 vCPUs (AMD EPYC).", "DD-RSH-CAM relaxation of the host's own cell in our DFT code (10 atoms): 126 s on 8 vCPUs (AMD EPYC).", "DD-RSH-CAM band edges of the host in our DFT code (10 atoms): 94 s on 8 vCPUs (AMD EPYC)."]}